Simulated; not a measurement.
{"subject": "Diffusion of one W adatom at a B step (with a triangular microfacet) of Re(0001)", "series": ["Adatoms at a B step (with a triangular microfacet) of Re(0001), in which the adatom changes", "W adatoms at a B step (with a triangular microfacet) of metals' close-packed faces, in which the substrate's metal changes"], "substrate": "The cell has Re₁₀₈ and one adatom, in 8.25 × 19.58 Å at 90°, and is 25.1 Å high. It was cut from the hcp crystal (a = 2.752 Å in r²SCAN+rVV10, and r²SCAN+rVV10's c/a of 1.618), with close-packed rows along x, and its lowest 54 atoms are held. The slab is the vicinal (1 0 -1 8) face, whose straight steps have no kinks and lie only four or five rows apart. The clean slab was relaxed in each semilocal method, also from one random shake, which found nothing lower by over 0.02 eV. No other reconstruction was tried, whatever the real face does.", "method": {"r²SCAN+rVV10": "Plane-wave PAW in the DFT code, with a cutoff of 450 eV (the middle of a smooth one), 4 × 2 k-points shifted off Γ, Gaussian smearing of 0.15 eV extrapolated to zero, and a dipole correction. Spin is collinear, with a free moment. Each site and saddle is converged to 0.03 eV/Å on DFT's own forces, and each saddle's DFT curvature along its path is negative or nearly zero, unless a doubt says otherwise. Forces had an SCF tolerance of 1e-6 eV an atom, which is looser than the default. Each energy had the default, and the program's search for lower electronic states.", "PBEsol": "Converged in the same way at its own lattice constant (-0.0%), with a cutoff of 420 eV. Its points began at r²SCAN+rVV10's, and it had no search of its own for other sites or paths.", "RPBE": "Converged in the same way at its own lattice constant (+1.2%), with a cutoff of 420 eV. Its points began at r²SCAN+rVV10's, and it had no search of its own for other sites or paths.", "search": "The learned potential PET-MAD-S v1.6.0, corrected to this case's 44 r²SCAN+rVV10 points, proposed the structures. From 17 unlike places it found 9 sites and traced 6 paths between sites, and 1 exchange with one surface atom, of which DFT followed the lowest if it came within about 0.6 eV of the hops. Every energy here is DFT's, but which sites a saddle joins, and the stability of each point in other directions, rest on that corrected potential.", "left_out": "The energies have no zero-point or thermal part, and no spin–orbit coupling. The cell is neutral, and the surface has no defects but those named."}, "known_errors": ["Against 5 measured barriers along steps, r²SCAN+rVV10's median error is 35% (0.27 eV), and against 10 measured Ehrlich–Schwoebel barriers it is 0.15 eV (120% of their mean size), with 0.68 eV the worst. PBEsol's are 39% and 136%, and RPBE's 30% and 98%. Always guessing the median measured value would err by 18% and 0.05 eV (44%), so both miss our marks. It was noticed afterwards that one measured descent probably counts from a trap at the step's brink. Counted so, r²SCAN+rVV10's median error falls to 0.10 eV (85%), which still misses. Real steps have kinks, at which descent can be easier. On flat faces, mostly of metals, r²SCAN+rVV10's barriers have a median error of 26% against 87 measurements, which misses our mark of 20%.", "Against 26 measured adsorption energies of metal atoms, nearly all on metals, r²SCAN+rVV10's median error is 26% (0.53 eV; always guessing the measured median gives 15%), and it binds too strongly in 21. That misses our mark of 10%.", "A harder search from other starts, begun on another potential, was made for 7 random cases of this sort (1 slower one had not ended, and may do worse). It changed none of 27 barriers by over 0.03 eV, and 1 more had a value in only one of the searches. Rearranged structures are only met by chance, and it met one over 0.1 eV below the usual search's lowest in none of those cases.", "In 4 random cases at steps, one more layer with a finer k-mesh and more vacuum changed barriers by a mean of 0.02 eV (4% of their mean size) and at most 0.05 eV, and adsorption energies by a mean of 0.01 eV (1% or less of their mean size) and at most 0.01 eV. It changed one case's Ehrlich–Schwoebel barriers by more, from +0.09 to -0.06 eV by a hop, and from -0.07 to -0.16 by exchange. Wider terraces weren't tried. "], "meanings": "An adsorption energy is from the clean slab and the free atom, and is negative where the atom binds. The terrace's hop runs along the step, between the first and second rows behind the edge's own. A barrier for descending counts from the lowest site at the brink, or from the terrace's if the brink has none. An Ehrlich–Schwoebel barrier is the descent's saddle less that of the terrace's hop. In an exchange the adatom takes the place of an atom of the edge, and pushes it out to the step's foot. Exchange on the terrace and along the foot isn't covered, though on some (100) faces it is the terrace's easier move.", "energies_eV": {"barrier for hopping on the terrace": {"r²SCAN+rVV10": 0.376, "PBEsol": 0.399, "RPBE": 0.378}, "barrier for hopping along the step's foot": {"r²SCAN+rVV10": 0.465, "PBEsol": 0.454, "RPBE": 0.426}, "barrier for descending by a hop": {"r²SCAN+rVV10": 1.671, "PBEsol": 1.688, "RPBE": 1.514}, "Ehrlich–Schwoebel barrier, by a hop": {"r²SCAN+rVV10": 1.3, "PBEsol": 1.322, "RPBE": 1.152}, "barrier for descending by exchange": {"r²SCAN+rVV10": 0.884, "PBEsol": 0.855, "RPBE": 0.859}, "Ehrlich–Schwoebel barrier, by exchange": {"r²SCAN+rVV10": 0.512, "PBEsol": 0.489, "RPBE": 0.498}, "energy at the step's foot, from the terrace": {"r²SCAN+rVV10": -0.979, "PBEsol": -0.985, "RPBE": -0.77}, "adsorption energy at the step's foot": {"r²SCAN+rVV10": -7.439, "PBEsol": -8.282, "RPBE": -6.798}}, "agreement_between_methods": ["The barrier for hopping along the step's foot spans 0.039 eV among these 3 methods, or 9% of their mean size.", "The adsorption energy at the step's foot spans 1.484 eV among these 3 methods, or 20% of their mean size.", "Of descent by a hop and descent by exchange, descent by exchange is lower in r²SCAN+rVV10, PBEsol and RPBE.", "They agree on the sign of each energy that more than one of them gives."], "rates_per_second": {"about": "At 25, 100, 250 and 400 °C, for crossing one copy of that saddle from the site that its barrier counts from, by transition-state theory with no tunnelling or recrossing. Every method takes r²SCAN+rVV10's prefactors, which treat the adatom alone, on a held slab, as a quantum harmonic oscillator. The prefactors haven't been checked against measurements, and an error of 0.1 eV in a barrier changes a rate 49-fold at 25 °C and 5.6-fold at 400 °C.", "hopping on the terrace": {"prefactor": "2.1e12, 2.1e12, 2.1e12, 2.1e12 (from vibrations of 2.8, 2.9 and 6.1 THz at the site, and 3.9 and 6.0 THz across the saddle)", "r²SCAN+rVV10": "9.5e5, 1.8e7, 5.1e8, 3.3e9", "PBEsol": "3.9e5, 8.8e6, 3.1e8, 2.2e9", "RPBE": "8.8e5, 1.7e7, 4.9e8, 3.2e9", "fastest_over_slowest": "2.4, 2, 1.7, 1.5"}, "hopping along the step's foot": {"prefactor": "1.9e12, 1.9e12, 1.9e12, 1.9e12 (from vibrations of 2.6, 3.1 and 5.1 THz at the site, and 4.3 and 5.2 THz across the saddle)", "r²SCAN+rVV10": "2.6e4, 1.0e6, 6.3e7, 6.3e8", "PBEsol": "4.0e4, 1.4e6, 8.0e7, 7.6e8", "RPBE": "1.2e5, 3.4e6, 1.5e8, 1.2e9", "fastest_over_slowest": "4.6, 3.4, 2.4, 2"}, "descending by a hop": {"prefactor": "3.0e12, 3.0e12, 2.9e12, 2.9e12 (from vibrations of 2.7, 2.9 and 6.2 THz at the site, and 3.3 and 5.2 THz across the saddle)", "r²SCAN+rVV10": "1.7e-16, 8.0e-11, 2.3e-4, 9.0e-1", "PBEsol": "8.7e-17, 4.7e-11, 1.6e-4, 6.7e-1", "RPBE": "7.6e-14, 1.1e-8, 7.6e-3, 1.4e1", "fastest_over_slowest": "8.7e2, 2.2e2, 47, 20"}, "descending by exchange": {"prefactor": "2.1e12, 2.1e12, 2.1e12, 2.1e12 (assumed to be that for hopping on the terrace, so these rates may be tenfold off or more)", "r²SCAN+rVV10": "2.5e-3, 2.5e0, 6.5e3, 5.2e5", "PBEsol": "7.6e-3, 6.1e0, 1.2e4, 8.5e5", "RPBE": "6.5e-3, 5.4e0, 1.1e4, 7.9e5", "fastest_over_slowest": "3.1, 2.5, 1.9, 1.6"}}, "sites_and_saddles_in_r²SCAN+rVV10": {"terrace site": {"nearest_neighbours_A": "1 Re at 2.41, 2 Re at 2.43", "distance_beyond_the_edge's_row_A": -3.88, "height_over_the_edge's_row_A": 1.92, "most_displaced_atom_of_the_slab": "Re, by 0.12 Å", "adatom's_Bader_charge_e": 0.19, "adatom's_Hirshfeld_moment_muB": 0.0, "change_in_the_work_function_eV": -0.39, "atoms_around_the_adatom_A": "W 0.00 0.00 0.00; Re 0.00 2.00 -1.34; Re -1.44 -0.37 -1.92; Re 1.44 -0.37 -1.92; Re 0.00 -2.63 -2.52; Re 2.75 1.97 -1.45; Re -2.75 1.97 -1.45; Re 0.00 0.92 -3.80"}, "saddle on the terrace": {"energy_over_the_terrace_site_eV": 0.376, "nearest_neighbours_A": "1 Re at 2.35, 1 Re at 2.36, 1 Re at 2.79", "distance_beyond_the_edge's_row_A": -3.44, "height_over_the_edge's_row_A": 1.9, "most_displaced_atom_of_the_slab": "Re, by 0.19 Å", "adatom's_Bader_charge_e": 0.14, "adatom's_Hirshfeld_moment_muB": 0.0, "change_in_the_work_function_eV": -0.41, "adatom's_rough_share_of_the_motion_along_the_path": 0.89, "atoms_around_the_adatom_A": "W 0.00 0.00 0.00; Re 0.84 1.64 -1.47; Re -0.71 -0.89 -2.07; Re -1.94 1.47 -1.37; Re 2.09 -0.76 -1.99; Re 0.74 0.48 -3.89; Re -0.63 3.81 -1.09; Re -3.42 -0.73 -2.09; Re 0.73 -3.08 -2.62; Re 3.53 1.54 -1.53"}, "site at the brink": {"energy_over_the_terrace_site_eV": 0.004, "nearest_neighbours_A": "1 Re at 2.38, 2 Re at 2.43", "distance_beyond_the_edge's_row_A": -1.42, "height_over_the_edge's_row_A": 1.91, "most_displaced_atom_of_the_slab": "Re, by 0.12 Å", "adatom's_Bader_charge_e": 0.19, "adatom's_Hirshfeld_moment_muB": 0.0, "change_in_the_work_function_eV": -0.36, "atoms_around_the_adatom_A": "W 0.00 0.00 0.00; Re 0.00 1.90 -1.44; Re -1.43 -0.47 -1.91; Re 1.43 -0.47 -1.91; Re -2.75 1.81 -1.53; Re 2.75 1.81 -1.53; Re 0.00 -2.71 -2.55; Re 0.00 0.85 -3.78"}, "saddle of the descent by a hop": {"energy_over_the_terrace_site_eV": 1.675, "nearest_neighbours_A": "2 Re at 2.34", "distance_beyond_the_edge's_row_A": 0.88, "height_over_the_edge's_row_A": 1.66, "most_displaced_atom_of_the_slab": "Re, by 0.14 Å", "adatom's_Bader_charge_e": 0.17, "adatom's_Hirshfeld_moment_muB": 1.03, "cell's_moment_muB": 0.99, "change_in_the_work_function_eV": -0.3, "adatom's_rough_share_of_the_motion_along_the_path": 0.93, "atoms_around_the_adatom_A": "W 0.00 0.00 0.00; Re -1.49 -0.49 -1.74; Re 1.49 -0.49 -1.74; Re 0.00 -2.70 -2.25; Re 0.00 0.92 -3.51; Re 2.73 -2.77 -2.29; Re -2.74 -2.77 -2.29; Re -4.13 -0.47 -1.79"}, "saddle of the descent by exchange": {"energy_over_the_terrace_site_eV": 0.887, "nearest_neighbours_A": "1 Re at 2.37, 1 Re at 2.41, 1 Re at 2.60, 1 Re at 2.83", "distance_beyond_the_edge's_row_A": -0.77, "height_over_the_edge's_row_A": 1.42, "most_displaced_atom_of_the_slab": "Re, by 0.97 Å, with its neighbours 1 W at 2.37, 1 Re at 2.45, 1 Re at 2.48 Å", "adatom's_Bader_charge_e": 0.16, "adatom's_Hirshfeld_moment_muB": 0.0, "change_in_the_work_function_eV": -0.29, "adatom's_rough_share_of_the_motion_along_the_path": 0.3, "atoms_around_the_adatom_A": "W 0.00 0.00 0.00; Re -0.49 2.02 -1.14; Re 1.10 -1.36 -1.66; Re -1.69 -1.14 -1.62; Re 2.38 1.02 -1.15; Re -0.35 0.16 -3.47; Re -3.19 1.08 -1.19; Re 1.06 2.48 -3.02; Re -0.38 -3.48 -2.23"}, "site at the step's foot": {"energy_over_the_terrace_site_eV": -0.979, "nearest_neighbours_A": "1 Re at 2.43, 2 Re at 2.60, 2 Re at 2.66", "distance_beyond_the_edge's_row_A": 2.28, "height_over_the_edge's_row_A": -0.2, "most_displaced_atom_of_the_slab": "Re, by 0.22 Å", "adatom's_Bader_charge_e": 0.24, "adatom's_Hirshfeld_moment_muB": 0.0, "change_in_the_work_function_eV": -0.07, "atoms_around_the_adatom_A": "W 0.00 0.00 0.00; Re 0.00 -0.91 -2.25; Re 1.41 1.48 -1.60; Re -1.41 1.48 -1.60; Re 1.43 -2.23 -0.27; Re -1.43 -2.23 -0.27; Re 2.74 -0.85 -1.98; Re -2.75 -0.85 -1.98; Re 0.00 3.76 -1.18; Re 0.00 1.16 -3.88"}, "saddle along the step's foot": {"energy_over_the_terrace_site_eV": -0.514, "nearest_neighbours_A": "1 Re at 2.38, 1 Re at 2.46, 1 Re at 2.48, 1 Re at 2.79", "distance_beyond_the_edge's_row_A": 2.14, "height_over_the_edge's_row_A": -0.11, "most_displaced_atom_of_the_slab": "Re, by 0.24 Å", "adatom's_Bader_charge_e": 0.2, "adatom's_Hirshfeld_moment_muB": 0.0, "change_in_the_work_function_eV": -0.11, "adatom's_rough_share_of_the_motion_along_the_path": 0.81, "atoms_around_the_adatom_A": "W 0.00 0.00 0.00; Re 0.44 -2.32 -0.28; Re 0.42 1.74 -1.69; Re -0.99 -0.74 -2.15; Re 1.78 -0.70 -2.02; Re -2.39 -2.02 -0.36; Re -2.36 1.62 -1.71; Re 3.18 -2.14 -0.34; Re 3.17 1.64 -1.76; Re 0.42 -3.05 -2.72"}}, "clean_surface": {"work_function_eV": {"r²SCAN+rVV10": 4.77, "PBEsol": 4.76, "RPBE": 4.51}}, "free_atom": {"moment_muB": {"r²SCAN+rVV10": 6.0, "PBEsol": 6.0, "RPBE": 6.0}, "note": "Each is that method's lowest state, while the real atom has 4 unpaired electrons (by ASE's table)."}, "run_times": ["r²SCAN+rVV10 relaxation of a bulk metal in the DFT code (2 atoms): 15 s on 8 vCPUs (AMD EPYC).", "r²SCAN+rVV10 relaxation of a clean slab (108 atoms): 2,513 s on 16 vCPUs (AMD EPYC 9755).", "search for sites and paths on the learned potential PET-MAD-S v1.6.0 (109 atoms): 333 s on 8 vCPUs (Intel Xeon).", "r²SCAN+rVV10 single points that steer the search in the DFT code, 5 runs (109 atoms): 18 to 26 s each on one H100.", "search for sites and paths on the learned potential PET-MAD-S v1.6.0, corrected to the DFT points so far, 3 runs (109 atoms): 389 to 625 s each on 8 vCPUs (AMD EPYC, Intel Xeon).", "r²SCAN+rVV10 points that settle a minimum, and its search for lower states, in the DFT code, 4 runs (109 atoms): 71 to 104 s each on one H100.", "r²SCAN+rVV10 points that settle a saddle, and its search for lower states, in the DFT code, 4 runs (109 atoms): 90 to 134 s each on one H100.", "r²SCAN+rVV10 single point of a clean slab, with the search for lower states, in the DFT code (108 atoms): 2,092 s on 16 vCPUs (AMD EPYC 9755).", "r²SCAN+rVV10 states of a free atom in the DFT code (1 atoms): 31 s on 8 vCPUs (AMD EPYC).", "r²SCAN+rVV10 single points for the adatom's vibrations in the DFT code, 6 runs (109 atoms): 30 to 66 s each on one H100.", "PBEsol relaxation of a bulk metal in the DFT code (2 atoms): 9 s on 8 vCPUs (AMD EPYC).", "PBEsol relaxation of a clean slab, 2 runs (108 atoms): 116 to 790 s each on 16 vCPUs (AMD EPYC, AMD EPYC 9755).", "PBEsol single point of a clean slab, with the search for lower states, in the DFT code (108 atoms): 512 s on 16 vCPUs (AMD EPYC).", "PBEsol states of a free atom in the DFT code (1 atoms): 13 s on 8 vCPUs (AMD EPYC).", "PBEsol points that settle a minimum, and its search for lower states, in the DFT code, 3 runs (109 atoms): 41 to 60 s each on one H100.", "PBEsol points that settle a saddle, and its search for lower states, in the DFT code, 4 runs (109 atoms): 59 to 64 s each on one H100.", "RPBE relaxation of a bulk metal in the DFT code (2 atoms): 8 s on 8 vCPUs (AMD EPYC).", "RPBE relaxation of a clean slab, 2 runs (108 atoms): 121 to 845 s each on 16 vCPUs (AMD EPYC, AMD EPYC 9755).", "RPBE single point of a clean slab, with the search for lower states, in the DFT code (108 atoms): 647 s on 16 vCPUs (AMD EPYC).", "RPBE states of a free atom in the DFT code (1 atoms): 13 s on 8 vCPUs (AMD EPYC).", "RPBE points that settle a minimum, and its search for lower states, in the DFT code, 3 runs (109 atoms): 52 to 60 s each on one H100.", "RPBE points that settle a saddle, and its search for lower states, in the DFT code, 4 runs (109 atoms): 58 to 82 s each on one H100."]}